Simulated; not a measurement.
{"material": "amorphous SiO₂/largely crystalline HfO₂ with an oxide layer of 50% Dy and 50% Gd", "family": "dipole layers between amorphous silica and largely crystalline hafnia", "design": {"dopant": "Dy", "codopant": "Gd", "share": 50}, "added_cations_1e14_per_cm2": {"Dy": 3.63, "Gd": 3.63}, "method": "Learned potentials made this structure. NEP89 quenched the two films, and PET-MAD relaxed them, and then, with every mass set to 25 u, melted the middle of the stack at 5000 K, held it at 3200 K for 4.5 ps, cooled it to 1400 K in 9 ps and then to 100 K, and relaxed it. r²SCAN in VASP at 420 eV (PAW, Γ point, dipole correction) then relaxed it for up to 12 steps, towards 0.12 eV/Å. Atoms tagged 0 stayed where the potentials put them, and those tagged 2 moved as one body. A threshold shift is the vacuum step of a blank, which is the same stack with a layer of HfO₂, less this stack's. The learned potential is poor for open 4f shells, so it melted Y in place of Dy, and only the DFT relaxation tells the two apart. There Dy is trivalent, with its 4f electrons held in the core, so their levels are left out of the gap. The learned potential is poor for open 4f shells, so it melted Y in place of Gd, and only the DFT relaxation tells the two apart. There Gd is trivalent, with its 4f electrons held in the core, so their levels are left out of the gap. Our DFT code has no PAW file of Eu, Gd or Yb with 4f in the core, so VASP calculated these cells. The undoped ones are our DFT code's.", "check_against_measurements": "This method missed its check: for six elements, differences between mean shifts were 0.32 V off, where 0.25 was allowed and predicting no change gives 0.44. That supports a large change's direction, and not its size. The other quantities are unchecked. Measured with Dy alone, in other stacks: about −0.25 V from a 1 nm cap, of which an unknown share reached the interface (Van Elshocht et al., Journal of Vacuum Science and Technology B 27, 209, 2009). Measured with Gd alone, in other stacks: about −0.35 V from a cap of unknown dose, though +0.11 V without the gate's silicon overlayer (Caraveo-Frescas et al., Applied Physics Letters, 2012).", "limits": "There is no silicon channel, gate metal or fixed charge, and the layer was put at the interface by hand. The potentials have no explicit long-range electrostatics. PET-MAD's energies favour large dipoles more than r²SCAN's do, so it probably exaggerates differences between layers. The slab's free faces can set its gap. The melt's height is fixed by an assumed volume for each oxide, which the added thickness mostly repeats.", "note": "This is one small glass. Its step scatters from glass to glass by 0.6 to 1.2 V, depending on the layer, so only the mean of many is a prediction. A state's shares are of its weight inside VASP's PAW spheres, and another division would give other shares.", "caution": "Some of these results are doubtful; see the notes after them.", "zero_of_the_shifts": "The blank only adds HfO₂ to HfO₂, which should shift nothing, yet its vacuum step lies 0.26 ± 0.05 V from that of the stack with no layer, for an unknown cause. So the zero of these shifts is unsure by about that much, and those from the blank were mostly more negative than the measured ones.", "threshold_shift_of_all_cells_V": {"mean": -0.397, "standard_error": 0.07, "cells": 128, "mean_from_the_stack_with_no_layer": -0.133}, "r2SCAN": {"vacuum_step_hafnia_less_silica_eV": -0.807, "slab_gap_eV": 4.151, "highest_filled_state_shares": {"O": 0.93, "Si": 0.0, "Hf": 0.07, "Gd": 0.0, "Dy": 0.0}, "lowest_empty_state_shares": {"O": 0.25, "Si": 0.06, "Hf": 0.24, "Gd": 0.12, "Dy": 0.33}, "threshold_shift_V": -0.078, "largest_force_left_eV_per_angstrom": 0.285, "dopants": {"Dy": {"effective_coordination_number": 4.97, "oxygen_bond_angstrom": 2.248, "share_of_its_oxygens_on_Si": 0.4, "share_of_its_oxygens_on_Hf": 0.6}, "Gd": {"effective_coordination_number": 5.51, "oxygen_bond_angstrom": 2.322, "share_of_its_oxygens_on_Si": 0.5, "share_of_its_oxygens_on_Hf": 0.45}}, "Si_O_Si_bridges": 43, "oxygens_on_one_Si": 11, "O_O_bonds": 0}, "structure_from_the_learned_potentials": {"cell_angstrom": [10.5, 10.5, 29.0], "elements": "O Si O O O O Si O O O Si O O Si O O Si Si Si O O Si O O O Si Si O Si O O O Si O O Si Si O O Si O Si O Si O O O O Si Si O O Si O O Si O O Si O O O O O O O Si O O O Si O O O Hf O O O O O Hf O O Hf O O Hf O O O Hf O O O Hf O O O Hf O Hf O O O O O O O O O O O Hf O O Hf Hf Hf O O Hf O O Hf Hf Hf Hf Hf Hf Hf O O O Hf Hf Hf O O O O O O Hf O Gd O Gd Dy Dy Dy O O O Gd O O O O O O Dy Gd O O", "tags": "01001000101100110111010010110011010010011000100000010010000101110110111111221222111211221221211221211122211212222211212222212122211111112111121211111111111111111111", "positions_angstrom": [[7.891, 5.193, 6.404], [9.296, 1.818, 10.546], [6.822, 0.282, 8.134], [1.609, 0.13, 8.085], [2.089, 1.228, 10.282], [0.536, 1.276, 5.963], [8.693, 3.921, 7.068], [8.406, 7.182, 8.106], [3.114, 10.271, 11.995], [0.491, 7.145, 7.998], [8.922, 4.712, 10.178], [7.802, 1.756, 9.954], [2.058, 3.404, 5.454], [9.74, 7.282, 9.044], [9.858, 6.052, 10.134], [6.969, 9.0, 10.118], [4.563, 2.6, 8.343], [3.02, 10.331, 13.675], [2.128, 5.189, 14.492], [9.496, 3.393, 11.041], [5.439, 8.671, 7.837], [9.782, 9.358, 11.499], [3.94, 5.146, 5.316], [1.858, 6.798, 5.725], [3.238, 7.8, 10.01], [4.308, 0.776, 6.014], [6.084, 5.904, 11.092], [0.512, 8.895, 12.443], [6.03, 9.64, 8.988], [7.02, 7.79, 5.931], [6.079, 9.927, 12.52], [4.366, 0.631, 14.22], [7.302, 1.797, 8.4], [9.875, 8.646, 9.998], [4.41, 7.724, 5.57], [0.564, 7.515, 6.402], [6.897, 8.77, 11.726], [9.622, 7.086, 5.774], [4.414, 2.258, 5.266], [3.733, 0.836, 10.689], [9.617, 0.531, 11.503], [1.221, 1.483, 8.887], [6.127, 2.892, 8.441], [3.434, 6.524, 6.052], [7.524, 5.202, 10.793], [3.928, 3.719, 7.388], [5.436, 10.142, 5.657], [4.317, 1.161, 7.606], [8.194, 6.815, 6.525], [3.628, 3.622, 5.799], [8.135, 2.38, 7.116], [3.108, 8.724, 13.967], [0.884, 2.815, 6.384], [3.536, 6.479, 7.661], [10.176, 1.577, 9.229], [1.424, 10.497, 6.463], [8.848, 4.271, 8.629], [2.868, 0.084, 5.726], [5.616, 8.594, 6.221], [2.923, 5.25, 10.11], [0.703, 9.109, 6.144], [6.264, 7.31, 11.973], [2.769, 4.001, 13.587], [4.776, 10.355, 9.87], [10.112, 3.799, 6.295], [4.021, 2.425, 9.831], [3.713, 6.429, 9.302], [1.507, 2.741, 7.9], [5.336, 6.204, 9.674], [8.424, 8.85, 12.252], [5.552, 0.86, 13.071], [5.249, 4.953, 12.056], [2.734, 8.723, 16.655], [5.292, 3.455, 18.173], [10.109, 0.508, 22.205], [8.361, 9.892, 21.918], [10.097, 0.654, 19.99], [6.609, 9.57, 23.73], [8.36, 7.169, 21.726], [8.356, 1.919, 21.719], [10.078, 4.726, 18.646], [3.204, 3.071, 16.412], [4.521, 5.97, 17.857], [4.858, 8.423, 23.307], [8.308, 8.828, 18.32], [6.917, 4.134, 15.967], [1.357, 8.424, 23.311], [1.357, 4.646, 21.921], [4.536, 0.583, 18.102], [4.858, 9.893, 21.915], [8.358, 3.17, 23.305], [2.994, 3.243, 19.412], [8.359, 4.644, 21.918], [9.522, 7.067, 15.115], [8.285, 7.798, 16.516], [3.109, 1.877, 23.674], [3.113, 7.129, 23.683], [9.865, 9.617, 16.158], [6.608, 5.758, 22.209], [2.978, 0.764, 20.069], [9.98, 9.999, 18.177], [0.921, 3.335, 17.842], [4.856, 4.645, 21.919], [6.605, 7.13, 23.678], [6.607, 1.878, 23.672], [3.165, 5.91, 20.091], [1.381, 5.805, 18.086], [4.854, 7.17, 21.723], [0.87, 8.719, 18.727], [4.856, 1.919, 21.718], [10.104, 1.876, 23.677], [1.358, 9.894, 21.918], [3.108, 0.508, 22.203], [1.355, 7.172, 21.728], [3.148, 8.427, 19.759], [8.464, 2.043, 19.623], [8.36, 8.422, 23.309], [2.991, 4.526, 17.761], [3.107, 9.57, 23.731], [1.354, 1.921, 21.721], [4.857, 3.17, 23.304], [10.11, 9.569, 23.734], [10.105, 7.127, 23.687], [1.498, 7.091, 19.664], [10.108, 5.76, 22.212], [1.315, 2.056, 19.525], [1.356, 3.172, 23.307], [6.61, 0.507, 22.203], [3.107, 5.76, 22.211], [6.538, 10.218, 17.876], [5.23, 8.608, 18.185], [10.254, 6.039, 20.093], [6.589, 1.007, 19.845], [6.674, 5.033, 17.834], [4.8, 7.108, 19.586], [4.659, 2.013, 19.507], [6.607, 4.318, 23.732], [6.425, 5.939, 19.798], [7.063, 9.35, 16.036], [10.17, 3.196, 20.02], [0.809, 4.51, 15.212], [10.107, 4.317, 23.734], [2.913, 9.783, 18.318], [3.106, 4.318, 23.734], [2.427, 7.901, 11.928], [9.544, 2.513, 15.423], [5.288, 2.72, 15.723], [4.476, 7.468, 16.143], [9.084, 4.723, 15.33], [8.188, 0.844, 15.383], [8.834, 5.719, 17.339], [6.657, 1.7, 13.867], [6.441, 1.233, 16.58], [1.212, 2.268, 15.8], [1.34, 0.709, 17.878], [6.606, 6.728, 16.51], [8.086, 3.77, 18.732], [1.707, 6.521, 13.633], [1.725, 0.409, 14.449], [8.518, 0.943, 17.907], [3.574, 3.852, 11.569], [0.89, 8.432, 14.878], [3.156, 5.711, 15.696], [4.698, 1.652, 11.905]]}, "structure_after_r2SCAN": {"cell_angstrom": [10.5, 10.5, 29.0], "elements": "O Si O O O O Si O O O Si O O Si O O Si Si Si O O Si O O O Si Si O Si O O O Si O O Si Si O O Si O Si O Si O O O O Si Si O O Si O O Si O O Si O O O O O O O Si O O O Si O O O Hf O O O O O Hf O O Hf O O Hf O O O Hf O O O Hf O O O Hf O Hf O O O O O O O O O O O Hf O O Hf Hf Hf O O Hf O O Hf Hf Hf Hf Hf Hf Hf O O O Hf Hf Hf O O O O O O Hf O Gd O Gd Dy Dy Dy O O O Gd O O O O O O Dy Gd O O", "tags": "01001000101100110111010010110011010010011000100000010010000101110110111111221222111211221221211221211122211212222211212222212122211111112111121211111111111111111111", "positions_angstrom": [[7.891, 5.193, 6.404], [9.307, 1.793, 10.534], [6.822, 0.282, 8.134], [1.609, 0.13, 8.085], [2.071, 1.266, 10.269], [0.536, 1.276, 5.963], [8.693, 3.921, 7.068], [8.406, 7.182, 8.106], [3.067, 10.136, 11.789], [0.491, 7.145, 7.998], [8.951, 4.672, 10.182], [7.81, 1.777, 9.952], [2.058, 3.404, 5.454], [9.74, 7.282, 9.044], [9.828, 6.059, 10.146], [6.971, 8.894, 10.037], [4.563, 2.6, 8.343], [2.986, 10.042, 13.45], [1.894, 4.956, 14.123], [9.578, 3.364, 11.013], [5.439, 8.671, 7.837], [9.745, 9.331, 11.445], [3.94, 5.146, 5.316], [1.858, 6.798, 5.725], [3.699, 7.96, 9.909], [4.308, 0.776, 6.014], [6.085, 5.72, 11.075], [0.475, 8.784, 12.309], [6.03, 9.64, 8.988], [7.02, 7.79, 5.931], [5.959, 9.746, 12.338], [4.309, 0.35, 14.049], [7.302, 1.797, 8.4], [9.858, 8.666, 9.928], [4.41, 7.724, 5.57], [0.564, 7.515, 6.402], [6.875, 8.635, 11.631], [9.622, 7.086, 5.774], [4.414, 2.258, 5.266], [3.686, 0.786, 10.647], [9.605, 0.497, 11.479], [1.221, 1.483, 8.887], [6.127, 2.892, 8.441], [3.434, 6.524, 6.052], [7.546, 5.019, 10.879], [3.928, 3.719, 7.388], [5.436, 10.142, 5.657], [4.317, 1.161, 7.606], [8.194, 6.815, 6.525], [3.628, 3.622, 5.799], [8.135, 2.38, 7.116], [3.14, 8.412, 13.612], [0.884, 2.815, 6.384], [3.536, 6.479, 7.661], [10.167, 1.547, 9.202], [1.424, 10.497, 6.463], [8.848, 4.271, 8.629], [2.868, 0.084, 5.726], [5.616, 8.594, 6.221], [2.841, 5.599, 10.216], [0.703, 9.109, 6.144], [6.322, 7.148, 11.866], [2.452, 3.63, 13.328], [4.819, 10.428, 9.818], [10.112, 3.799, 6.295], [3.967, 2.48, 9.8], [3.858, 6.501, 9.261], [1.507, 2.741, 7.9], [5.39, 5.918, 9.601], [8.383, 8.82, 12.185], [5.466, 0.675, 12.9], [5.158, 4.84, 12.033], [2.54, 8.408, 16.202], [5.168, 3.214, 17.719], [9.926, 0.228, 21.61], [8.178, 9.611, 21.323], [9.917, 0.39, 19.46], [6.426, 9.289, 23.135], [8.177, 6.888, 21.131], [8.174, 1.638, 21.123], [9.899, 4.46, 18.077], [3.041, 2.905, 16.009], [4.387, 5.72, 17.321], [4.675, 8.142, 22.712], [8.091, 8.66, 17.818], [6.756, 3.938, 15.513], [1.174, 8.144, 22.716], [1.174, 4.365, 21.325], [4.324, 0.353, 17.51], [4.675, 9.612, 21.32], [8.175, 2.889, 22.709], [2.83, 2.952, 18.905], [8.176, 4.363, 21.323], [9.316, 6.836, 14.61], [8.109, 7.581, 16.012], [2.926, 1.597, 23.079], [2.93, 6.848, 23.088], [9.679, 9.339, 15.684], [6.425, 5.477, 21.614], [2.806, 0.474, 19.506], [9.818, 9.764, 17.685], [0.769, 3.084, 17.342], [4.673, 4.364, 21.324], [6.422, 6.849, 23.083], [6.424, 1.597, 23.077], [2.976, 5.62, 19.478], [1.187, 5.572, 17.528], [4.671, 6.889, 21.128], [0.673, 8.45, 18.194], [4.673, 1.638, 21.123], [9.922, 1.596, 23.082], [1.175, 9.613, 21.322], [2.925, 0.228, 21.608], [1.172, 6.891, 21.133], [2.952, 8.141, 19.219], [8.298, 1.811, 19.048], [8.177, 8.141, 22.714], [2.818, 4.332, 17.348], [2.924, 9.29, 23.136], [1.172, 1.64, 21.126], [4.674, 2.889, 22.709], [9.927, 9.288, 23.139], [9.922, 6.846, 23.091], [1.301, 6.831, 19.097], [9.925, 5.479, 21.617], [1.14, 1.795, 18.97], [1.173, 2.891, 22.711], [6.427, 0.226, 21.608], [2.924, 5.479, 21.616], [6.342, 9.923, 17.363], [4.998, 8.377, 17.658], [10.078, 5.757, 19.522], [6.43, 0.714, 19.25], [6.53, 4.829, 17.335], [4.602, 6.852, 19.022], [4.483, 1.739, 18.946], [6.424, 4.037, 23.137], [6.242, 5.719, 19.273], [6.873, 9.113, 15.534], [9.988, 2.929, 19.449], [0.55, 4.407, 14.854], [9.924, 4.036, 23.139], [2.743, 9.531, 17.81], [2.923, 4.037, 23.139], [2.328, 7.677, 11.556], [9.395, 2.355, 14.845], [5.135, 2.48, 15.392], [4.313, 7.238, 15.596], [8.836, 4.532, 14.773], [8.127, 0.643, 15.01], [8.649, 5.516, 16.826], [6.603, 1.534, 13.586], [6.375, 1.009, 16.216], [1.079, 2.098, 15.266], [1.171, 0.438, 17.36], [6.436, 6.523, 16.025], [7.922, 3.552, 18.204], [1.598, 6.214, 13.128], [1.669, 0.071, 14.198], [8.531, 0.804, 17.322], [3.408, 3.876, 11.435], [0.782, 8.147, 14.563], [2.957, 5.509, 15.249], [4.581, 1.584, 11.855]]}, "notes_on_the_results": {"known_limit": "Where our DFT code holds a lanthanide's 4f shell in the core, it uses pslibrary's PAW files with an added f projector. That projector was set by agreement with VASP, so a repeat in VASP isn't wholly independent. "}, "run_times": ["melt and quench of 2 cells with the learned potential PET-MAD, 64 runs (164 atoms): 2,118 to 5,476 s each on 4 vCPUs (AMD EPYC, Intel Xeon).", "r²SCAN relaxation in VASP, 128 runs (164 atoms): 1,031 to 5,583 s each on 16 vCPUs (AMD EPYC, Intel Xeon).", "HSE06 single point in VASP, 4 runs (164 atoms): 1,487 to 2,239 s each on 16 vCPUs (AMD EPYC)."]}